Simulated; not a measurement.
{"formula": "CdIn2UCl8", "space_group": "P2/m", "property": "band gap", "method": {"name": "HSE06, without phonons or spin–orbit coupling", "program": "dft", "known_error": "We have no test on such magnets, and in our tests on four magnetic dioxides of actinides HSE06 missed the measured gap by 0.3 eV on average."}, "notes": ["The least direct gap is taken within one spin.", "Spin–orbit coupling, which is left out, splits the 5f bands of uranium, and may change this gap markedly.", "Coordinates of k are in the reciprocal axes of the conventional cell.", "The remaining notes are on the crystal's structure and ground state.", "The ground state's moments on uranium are the spins alone, without the orbital moments that spin–orbit coupling brings. The real moments on uranium, and their order, may be quite different, or they may vanish.", "r²SCAN+U can choose the wrong magnetic order, or give one to a crystal that really has none."], "caution": "Some of these results are doubtful; see the notes after them.", "structure": {"cell": {"a": 6.58, "b": 8.363, "c": 7.084, "beta": 92.67}, "sites": [["Cd", "1a", 0, 0, 0], ["In", "2l", 0.5, 0.2343, 0.5], ["U", "1b", 0, 0.5, 0], ["Cl", "2m", 0.1982, 0, 0.2955], ["Cl", "2n", 0.2212, 0.5, 0.3224], ["Cl", "4o", 0.2309, 0.2691, 0.8718]], "relaxed_in": "r²SCAN+U (U = 1 eV on uranium)", "starting_structure": "a calculated one from the Alexandria database"}, "values": {"band_gap_eV": 2.26, "gap_type": "indirect, but nearly direct", "valence_top_at": "Γ", "conduction_bottom_at": "zone-boundary point k = (0, 0.5, 0.5)", "least_direct_gap_eV": 2.28, "least_direct_gap_at": "Γ", "band_gap_with_spin_orbit_eV": null, "sizes_of_the_largest_moments_within_atomic_spheres_μB": {"U": 1.87}}, "ground_state": {"method": "r²SCAN+U", "program": "dft", "energy_above_hull_meV_per_atom": 96, "band_gap_eV": 1.07, "band_gap_with_spin_orbit_eV": 1.11, "magnetic_order": "ferromagnetic", "kind_of_order_is_decided_in_this_method": false}, "notes_on_the_results": {"notes": ["Both edges belong to the majority spin.", "HSE06's state is the lower of two that were found with the d or f orbitals filled differently, by 2 meV per atom.", "HSE06 with spin–orbit coupling isn't set up here for magnets. The change that the coupling makes in r²SCAN+U would leave a gap of 2.29 eV, but what it does to this partly filled shell there needn't hold in HSE06.", "The remaining notes are on the crystal's structure and ground state.", "The magnetic order is undecided, since the lowest states are too close to rank with confidence.", "The gap depends on the order: in r²SCAN+U and on the same k-points, another state, with opposed spins and no net moment, has a gap that is 0.12 eV wider."]}, "run_times": {"this_property": ["HSE06 single point with band energies, 2 runs (12 atoms, 24 k-points, bands at 4 k-points, spin-polarised): 5.4 to 6.6 min each on 16 vCPUs (Intel Xeon).", "PBEsol+U single point, 2 runs (12 atoms, 8 k-points, spin-polarised): 9 s to 1.9 min each on 4 vCPUs (Intel Xeon).", "PBEsol+U search for the lowest filling of the orbitals (12 atoms, 8 k-points, spin-polarised, light settings): 2.5 min on 4 vCPUs (Intel Xeon).", "Together these used 3.5 vCPU-hours."]}}